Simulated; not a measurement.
{"formula": "Ba2In3Ge2", "space_group": "C2/m", "property": "electric field gradients and quadrupole couplings", "method": {"name": "r²SCAN", "program": "dft", "known_error": "In our tests on 74 crystals, 83 quadrupole couplings of various elements lay typically 10% from the measured ones, and within 25% four times in five, though small ones can be far off."}, "notes": ["The gradients are for atoms at rest. Vzz is the tensor's principal value of largest size. A coupling is the size of eQVzz/h, for the isotope's tabulated quadrupole moment Q (Stone, IAEA, INDC(NDS)-0833, 2021). A site's number counts its element's sites in the structure's order.", "Spin–orbit coupling is left out, which can move the gradients at and beside In. In our tests it moved some heavy elements' by next to nothing, and Bi's in Bi₂Se₃ by over half."], "caution": "Some of these results are doubtful; see the notes after them.", "structure": {"cell": {"a": 11.78, "b": 4.737, "c": 7.538, "beta": 99.65}, "sites": [["Ba", "4i", 0.3681, 0, 0.6653], ["In", "2a", 0, 0, 0], ["In", "4i", 0.3246, 0, 0.1306], ["Ge", "4i", 0.0755, 0, 0.6391]], "relaxed_in": "r²SCAN", "starting_structure": "a calculated one from the Alexandria database"}, "values": {"sites": {"Ba": {"Vzz_1e21_V_per_m2": 4.42, "asymmetry": 0.8, "isotope": "137Ba", "quadrupole_coupling_size_MHz": 25.2, "highest_NQR_line_MHz": 13.9}, "In1": {"Vzz_1e21_V_per_m2": 9.08, "asymmetry": 0.54, "Vzz_axis": "at 69° to its shortest bond (to Ge)", "isotope": "115In", "quadrupole_coupling_size_MHz": 169, "highest_NQR_line_MHz": 27.6}, "In2": {"Vzz_1e21_V_per_m2": -3.45, "asymmetry": 0.82, "Vzz_axis": "at 75° to its shortest bond (to Ge)", "isotope": "115In", "quadrupole_coupling_size_MHz": 64.4, "highest_NQR_line_MHz": 10.1}, "Ge": {"Vzz_1e21_V_per_m2": 5.93, "asymmetry": 0.59, "isotope": "73Ge", "quadrupole_coupling_size_MHz": 28.1, "highest_NQR_line_MHz": 4.55}}}, "ground_state": {"method": "r²SCAN", "program": "dft", "energy_above_hull_meV_per_atom": 139, "magnetic_order": "none"}, "notes_on_the_results": {"notes": ["By Löwdin's projections, In1's p orbital along the axis of Vzz holds 0.52 electrons, and the two across it 0.62 each on average; In2's p orbital along the axis of Vzz holds 0.64 electrons, and the two across it 0.56 each on average. These counts move charge from anions to cations, so they compare only between sites with like neighbours, and to about 0.03 electron. In our tests an imbalance of under 0.2 electron followed the gradient poorly.", "At Ba and Ge, a coarser mesh of k-points may change the gradient by up to a quarter, or by 0.04 × 10²¹ V/m² where it is small.", "Where the asymmetry is near 1, Vzz's sign and axis say little."]}, "run_times": {"this_property": ["r²SCAN single point with electric field gradients, 2 runs (7 atoms): 22 s (972 k-points) and 50 s (1,944 k-points) on 16 vCPUs (Intel Xeon).", "r²SCAN single point (7 atoms, 512 k-points): 17 s on 16 vCPUs (Intel Xeon).", "Together these used 24 vCPU-minutes."]}}